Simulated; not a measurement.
{"subject": "Diffusion of one Ta adatom on hydroxylated α-Al₂O₃(0001), with 15.3 bridging OH per nm²", "series": ["Adatoms on hydroxylated α-Al₂O₃(0001), with 15.3 bridging OH per nm², in which the adatom changes"], "substrate": "The cell has Al₄₉H₂₁O₈₄ and one adatom, in 12.58 × 12.58 Å at 120°, and is 23.0 Å high. The slab was cut from the bulk crystal, with 4 Al–O₃–Al layers, of which the lowest is held. Each outer Al was replaced by three H. Its back is bare. Its lattice constants are r²SCAN+rVV10's. Its hydroxyls are in one of three equivalent ordered patterns, so any difference between directions belongs to that pattern, and not to the threefold crystal. The clean slab was relaxed in each semilocal method, also from one random shake, which found nothing lower by over 0.02 eV.", "method": {"r²SCAN+rVV10": "Plane-wave PAW in the DFT code, with a cutoff of 570 eV (the middle of a smooth one), 2 × 2 k-points centred on Γ, Gaussian smearing of 0.01 eV extrapolated to zero, and a dipole correction. Spin is collinear, with a free moment. Each site and saddle is converged to 0.03 eV/Å on DFT's own forces, and each saddle's DFT curvature along its path is negative or nearly zero, unless a doubt says otherwise. Forces had an SCF tolerance of 1e-6 eV an atom, which is looser than the default. Each energy had the default, and the program's search for lower electronic states.", "rev-vdW-DF2": "Converged in the same way in the same cell, with a cutoff of 510 eV. Its points began at r²SCAN+rVV10's, and it had no search of its own for other sites or paths.", "PBEsol": "Converged in the same way in the same cell, with a cutoff of 510 eV. Its points began at r²SCAN+rVV10's, and it had no search of its own for other sites or paths.", "HSE06+D3(BJ)": "Single points on r²SCAN+rVV10's structures, at 510 eV, with the search for lower electronic states. D3 has its published weights, under which its coefficients can jump along a path, so the barriers are HSE06's without it. Only each route's highest saddle was repeated.", "search": "The learned potential PET-MAD-S v1.6.0, corrected to this case's 123 r²SCAN+rVV10 points, proposed the structures. From 16 unlike places it found 53 sites and traced 72 paths between sites. Exchange with the surface's atoms isn't covered. Every energy here is DFT's, but which sites a saddle joins, and the stability of each point in other directions, rest on that corrected potential. Two uncorrected potentials also relaxed starts on and between the surface's caps. DFT tried 4 proposals of theirs, which gave no site under the lowest until then. Routes that stop at a minimum beneath the surface weren't sought.", "left_out": "The energies have no zero-point or thermal part, and no spin–orbit coupling. The cell is neutral, and the surface has no defects but those named."}, "known_errors": ["Against 87 measured barriers on flat faces, mostly of metals, r²SCAN+rVV10's median error is 26% (0.08 eV), more often too high than too low, which misses our mark of 20%. Between cases that share an adatom or a substrate and differ by over 0.1 eV, it has the right order in 169 of 186 pairs, with a mean error of 47% of the mean difference. The measurements have errors too, and those of different laboratories sometimes differ severalfold. Only 9 of them aren't on metals (Ge(001), Si(001), TiO2(110), graphene), and there the median error is 31% (0.09 eV), or 26% in PBEsol.", "Against 26 measured adsorption energies of metal atoms, nearly all on metals, r²SCAN+rVV10's median error is 26% (0.53 eV; always guessing the measured median gives 15%), and it binds too strongly in 21. That misses our mark of 10%.", "A harder search from other starts, begun on another potential, was made for 19 random cases of this sort (4 slower ones, on the less symmetric faces above all, had not ended, and may do worse). It changed 1 of 18 barriers by over 0.03 eV (+0.12 eV), and 3 more had a value in only one of the searches. Rearranged structures are only met by chance, and it met one over 0.1 eV below the usual search's lowest in 4 of those cases. In one its lowest site was 0.1 eV (3%) lower.", "Thicker or wider slabs of this sort weren't tried with an adatom."], "meanings": "An adsorption energy is from the clean slab and the free atom, and is negative where the atom binds. A barrier for hopping is the highest saddle on the lowest route that was found from the adatom's lowest site to a copy of it, less that site's energy. A structure counts as rearranged, and not as a site, if an atom of the slab has left its place, or if the adatom lies over 2 Å below where it would touch the slab from above (by covalent radii). Hydrogen isn't counted in that height, and at a site the hydrogens may have turned, and one may have left its atom, by up to 4.2 Å.", "doubts": ["Some of these results are doubtful; see the notes after them."], "energies_eV": {"adsorption energy": {"r²SCAN+rVV10": -4.401, "rev-vdW-DF2": -4.08, "PBEsol": -4.303, "HSE06+D3(BJ)": -4.252}, "adsorption energy in the rearranged structure": {"r²SCAN+rVV10": -7.44}}, "not_found": ["r²SCAN+rVV10 has no barrier for hopping in the easiest direction, as its search ended at its limit of paths or time with no route for that."], "agreement_between_methods": ["The adsorption energy spans 0.321 eV among these 4 methods, or 8% of their mean size.", "They agree on the sign of each energy that more than one of them gives."], "sites_and_saddles_in_r²SCAN+rVV10": {"lowest site": {"nearest_neighbours_A": "1 H at 1.82, 1 O at 2.05, 1 O at 2.25, 1 O at 2.28, 1 H at 2.74, 1 H at 2.78, 1 Al at 2.96", "height_over_the_clean_slab's_outermost_atom_A": 0.76, "most_displaced_atom_of_the_slab_but_any_H_that_keeps_its_bond": "H, by 2.55 Å, with its neighbours 1 Ta at 1.82 Å", "adatom's_Bader_charge_e": 1.26, "adatom's_Hirshfeld_moment_muB": 2.53, "cell's_moment_muB": 3.0, "highest_filled_and_lowest_empty_level_at_the_sampled_k_points_from_the_vacuum_eV": {"r²SCAN+rVV10": [-2.91, -1.7], "HSE06+D3(BJ)": [-3.27, -1.51]}, "atoms_around_the_adatom_A": "Ta 0.00 0.00 0.00; H -0.27 0.65 1.68; O -0.21 1.17 -1.66; O -1.05 -1.14 -1.62; O 1.44 -0.71 -1.62; H 2.20 -0.10 -1.63; H -0.90 -2.10 -1.58; Al 0.03 -0.15 -2.95; H -2.30 1.43 -1.62; H 2.59 2.06 -0.74; Al 0.85 2.37 -2.46; O 2.45 1.94 -1.68; O -3.06 0.81 -1.64; Al -2.63 -0.71 -2.51; H 0.92 -3.53 -0.75; O 0.64 -3.34 -1.65; Al 1.80 -2.26 -2.54; O 1.22 0.96 -3.81; O -1.57 0.24 -3.81; H -1.84 3.64 -0.76"}, "rearranged structure": {"energy_over_the_lowest_site_eV": -3.039, "nearest_neighbours_A": "1 H at 1.80, 1 H at 1.82, 1 O at 1.91, 1 O at 1.92", "height_over_the_clean_slab's_outermost_atom_A": 0.25, "most_displaced_atom_of_the_slab_but_any_H_that_keeps_its_bond": "H, by 2.76 Å, with its neighbours 1 Ta at 1.82 Å", "adatom's_Bader_charge_e": 2.27, "adatom's_Hirshfeld_moment_muB": 0.8, "cell's_moment_muB": 1.0, "highest_filled_and_lowest_empty_level_at_the_sampled_k_points_from_the_vacuum_eV": {"r²SCAN+rVV10": [-2.59, -1.49]}, "atoms_around_the_adatom_A": "Ta 0.00 0.00 0.00; H 0.10 -1.10 1.43; H -0.35 1.26 1.27; O 1.52 0.05 -1.15; O -1.46 -0.51 -1.14; O -0.37 2.14 -1.07; O 0.46 -2.18 -1.00; H -0.31 2.58 -0.21; H -2.67 1.31 -0.25; H 0.85 -2.84 -0.42; Al -1.06 -2.04 -2.03; Al 1.73 -1.45 -2.32; O 0.12 -1.07 -3.25; Al 2.62 1.14 -2.01; O -3.04 1.54 -1.11; O 2.20 2.65 -1.12; Al -2.80 0.05 -2.33; O -1.61 1.21 -3.25; Al -1.91 2.65 -2.00; H -1.78 -3.38 -0.25; O 1.21 1.59 -3.28; O 3.06 -2.05 -1.11; H -3.81 -0.68 -0.25; O -2.14 -3.17 -1.12; Al 0.83 3.16 -2.35; H 3.77 -1.40 -1.01; Al -0.09 0.57 -4.10"}}, "clean_surface": {"band_edges_on_a_Γ_centred_3x3_mesh_from_the_vacuum_eV": {"r²SCAN+rVV10": [-5.57, -0.57], "HSE06+D3(BJ)": [-6.32, -0.63]}, "the_same_at_the_k_points_of_the_adatom's_runs,_which_can_miss_the_edges": {"r²SCAN+rVV10": [-5.57, -0.57], "HSE06+D3(BJ)": [-6.32, -0.63]}}, "free_atom": {"moment_muB": {"r²SCAN+rVV10": 3.0, "rev-vdW-DF2": 3.0, "PBEsol": 3.0, "HSE06+D3(BJ)": 3.0}}, "notes_on_the_results": {"doubts": ["The search in r²SCAN+rVV10 stopped at its limit of paths or time, with rival routes untraced, so a barrier may be too high.", "The search met a structure in which the atom has gone beneath the surface, or displaced or reacted with its atoms, and which is 3.04 eV lower in r²SCAN+rVV10. So any barriers are those of a metastable adatom, and the barrier to that structure, which wasn't calculated, may be lower.", "At the lowest site one O–H bond has gone from 0.96 to 3.39 Å, with that H 1.82 Å from the adatom. So the adsorption energy includes a partial or whole reaction with the surface, and a hop may break and remake such bonds."]}, "run_times": ["r²SCAN+rVV10 relaxation of a clean slab (154 atoms): 145 s on 16 vCPUs (AMD EPYC).", "search for sites and paths on the learned potential PET-MAD-S v1.6.0 (155 atoms): 13,789 s on 16 vCPUs (AMD EPYC).", "r²SCAN+rVV10 single points that steer the search in the DFT code (155 atoms): 754 s on 16 vCPUs (Intel Xeon).", "search for sites and paths on the learned potential PET-MAD-S v1.6.0, corrected to the DFT points so far, 8 runs (155 atoms): 9,476 to 22,384 s each on 16 vCPUs (AMD EPYC, Intel Xeon).", "r²SCAN+rVV10 single points that steer the search in the DFT code, 9 runs (155 atoms): 14 to 23 s each on one H100.", "r²SCAN+rVV10 points that settle a minimum, and its search for lower states, in the DFT code, 16 runs (155 atoms): 67 to 177 s each on one H100.", "search for sites between the caps, on the learned potential PET-MAD-S v1.6.0 (155 atoms): 223 s on 16 vCPUs (Intel Xeon).", "search for sites between the caps, on the learned potential PET-OMat-S v1.0.0 (155 atoms): 357 s on 16 vCPUs (AMD EPYC).", "r²SCAN+rVV10 points that settle a saddle, and its search for lower states, in the DFT code (155 atoms): 41 s on one H100.", "r²SCAN+rVV10 single point of a clean slab, with the search for lower states, in the DFT code (154 atoms): 167 s on 16 vCPUs (AMD EPYC).", "r²SCAN+rVV10 states of a free atom in the DFT code (1 atoms): 64 s on 8 vCPUs (AMD EPYC).", "r²SCAN+rVV10 single point of a clean slab, for its band edges, in the DFT code (154 atoms): 8 s on one H200.", "rev-vdW-DF2 relaxation of a clean slab, 2 runs (154 atoms): 82 to 162 s each on 16 vCPUs (AMD EPYC, Intel Xeon).", "rev-vdW-DF2 points that settle a minimum, and its search for lower states, in the DFT code, 2 runs (155 atoms): 69 to 95 s each on one H100.", "PBEsol relaxation of a clean slab, 2 runs (154 atoms): 75 to 232 s each on 16 vCPUs (Intel Xeon).", "PBEsol points that settle a minimum, and its search for lower states, in the DFT code, 2 runs (155 atoms): 80 to 86 s each on one H100.", "rev-vdW-DF2 single point of a clean slab, with the search for lower states, in the DFT code (154 atoms): 185 s on 16 vCPUs (Intel Xeon).", "rev-vdW-DF2 states of a free atom in the DFT code (1 atoms): 44 s on 8 vCPUs (AMD EPYC).", "PBEsol single point of a clean slab, with the search for lower states, in the DFT code (154 atoms): 157 s on 16 vCPUs (Intel Xeon).", "PBEsol states of a free atom in the DFT code (1 atoms): 22 s on 8 vCPUs (AMD EPYC).", "HSE06+D3(BJ) single point of a clean slab, with the search for lower states, in the DFT code (154 atoms): 50 s on one H100.", "HSE06+D3(BJ) states of a free atom in the DFT code (1 atoms): 63 s on 8 vCPUs (AMD EPYC).", "HSE06+D3(BJ) single point of a clean slab, for its band edges, in the DFT code (154 atoms): 14 s on one H100.", "HSE06+D3(BJ) single points, with the search for lower states, in the DFT code (155 atoms): 69 s on one H100."]}